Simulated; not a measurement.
{"formula": "SrInAsO", "space_group": "P6_3mc", "property": "Seebeck coefficient against doping and temperature", "of": {"carriers": "electrons"}, "method": {"name": "Boltzmann equation at a constant relaxation time, on HSE06's bands with spin–orbit coupling, as our own script fitted them to its levels and r²SCAN's", "program": "The DFT code and BoltzTraP2 26.3.1", "known_error": "In our only tests with gaps over 1 eV in r²SCAN, on three oxides and TiCoSb, whose gaps reach 2.2 eV, it fell short of all 14 measured coefficients, typically by a third. Our checks add no k-points between the lines that a note describes, so a value can occasionally be off by several times what they show, above all where many bands cross near an edge, as in a supercell."}, "notes": ["Each mass is that of one parabolic band with as many electrons and the same conductivity or Seebeck coefficient.", "The values without an axis are for grains of all orientations side by side.", "While one sign of carrier conducts, the coefficient depends on how the relaxation time changes with energy, and not on its length. The second set of values has scattering in proportion to the density of states, which in doped crystals missed measurements by more, nearly always falling short, and sometimes had the wrong sign.", "Doping only moves the Fermi level in the static crystal's bands, which is crude at 10²¹ per cm³. Phonon drag and polarons are left out, and whether the crystal can be so doped or so heated isn't calculated.", "The remaining notes are on the crystal's structure and ground state.", "The gap of an oxide of Zn, Cd, In or tetravalent Sn in r²SCAN is often half the real one."], "caution": "Some of these results are doubtful; see the notes after them.", "values": {"net_doping_per_cm3": [1e+18, 1e+19, 1e+20, 1e+21], "seebeck_coefficient_microvolt_per_K": {"300 K": [-259, -97, -29, null], "600 K": [-350, -168, -61, null], "900 K": [-410, -222, -93, null]}, "seebeck_coefficient_with_scattering_by_density_of_states_microvolt_per_K": {"300 K": [-213, -60, -4, null], "600 K": [-295, -116, -10, null], "900 K": [-345, -158, -24, null]}, "seebeck_coefficient_by_axis_microvolt_per_K": {"a": {"300 K": [-259, -97, -30, null], "600 K": [-350, -168, -63, null], "900 K": [-411, -223, -97, null]}, "c": {"300 K": [-258, -97, -24, null], "600 K": [-348, -165, -47, null], "900 K": [-403, -214, -72, null]}}, "conductivity_over_relaxation_time_1e18_per_ohm_m_s": {"300 K": [0.18, 1.7, 12, null], "600 K": [0.17, 1.6, 12, null], "900 K": [0.16, 1.5, 12, null]}, "conductivity_over_relaxation_time_by_axis_1e18_per_ohm_m_s": {"a": {"300 K": [0.23, 2.2, 16, null], "600 K": [0.21, 2.1, 16, null], "900 K": [0.2, 1.9, 15, null]}, "c": {"300 K": [0.089, 0.83, 5.5, null], "600 K": [0.082, 0.78, 5.3, null], "900 K": [0.074, 0.71, 5.0, null]}}, "undoped_seebeck_coefficient_microvolt_per_K": {"900 K": -469}, "undoped_seebeck_coefficient_with_scattering_by_density_of_states_microvolt_per_K": {"900 K": -880}, "undoped_seebeck_coefficient_by_axis_microvolt_per_K": {"a": {"900 K": -406}, "c": {"900 K": -920}}, "undoped_conductivity_over_relaxation_time_1e18_per_ohm_m_s": {"900 K": 0.00015}, "undoped_conductivity_over_relaxation_time_by_axis_1e18_per_ohm_m_s": {"a": {"900 K": 0.0002}, "c": {"900 K": 5.7e-05}}, "undoped_carriers_of_each_sign_per_cm3": {"900 K": 730000000000000.0}, "fermi_level_above_the_conduction_band_bottom_eV": {"300 K": [-0.01, 0.1, 0.39, null], "600 K": [-0.08, 0.07, 0.38, null], "900 K": [-0.17, 0.03, 0.36, null]}, "conductivity_mass_in_electron_masses": {"300 K": [0.15, 0.16, 0.23, null], "600 K": [0.17, 0.17, 0.23, null], "900 K": [0.18, 0.19, 0.24, null]}, "seebeck_mass_in_electron_masses": {"300 K": [0.16, 0.16, 0.21, null], "600 K": [0.16, 0.17, 0.22, null], "900 K": [0.17, 0.18, 0.24, null]}, "highest_power_factor_over_relaxation_time_1e10_W_per_m_K2_s": {"300 K": 1.7, "600 K": 5.7, "900 K": 12}, "doping_at_that_power_factor_per_cm3": {"300 K": 5e+18, "600 K": 2e+20, "900 K": 2e+20}, "seebeck_coefficient_at_that_power_factor_microvolt_per_K": {"300 K": -135, "600 K": -55, "900 K": -78}, "with_a_coefficient_of_at_least_100_microvolt_per_K": {"highest_power_factor_over_relaxation_time_1e10_W_per_m_K2_s": {"600 K": 4.7, "900 K": 10}, "doping_at_that_power_factor_per_cm3": {"600 K": 2e+19, "900 K": 8e+19}, "seebeck_coefficient_at_that_power_factor_microvolt_per_K": {"600 K": -130, "900 K": -101}}, "gap_of_these_bands_eV": 1.63}, "structure": {"cell": {"a": 4.184, "c": 12.24}, "sites": [["Sr", "2b", "1/3", "2/3", 0], ["In", "2a", 0, 0, 0.224], ["As", "2b", "1/3", "2/3", 0.3059], ["O", "2a", 0, 0, 0.0539]], "relaxed_in": "r²SCAN", "starting_structure": "a guess, made by putting other elements into another crystal's structure, and relaxing or resizing it with learned potentials"}, "ground_state": {"method": "r²SCAN", "program": "dft", "energy_above_hull_meV_per_atom": 1, "magnetic_order": "none"}, "notes_on_the_results": {"notes": ["The bands are r²SCAN's, corrected by a fit to HSE06's own levels at 39 k-points. Near the edges the fit misses a point that is left out of it by about 1 meV, on average.", "The bands have a gap of 1.63 eV, against a gap of 1.31 eV in r²SCAN with spin–orbit coupling.", "The sums count the calculated bands' states within 1.2 eV of the band edges, with BoltzTraP2's limit on the Fermi function's argument (fd._FD_XMAX) set to 60. For the second set, our script finds the mean squared velocity at each energy in bins of 0.005 meV, on up to eight randomly shifted k-meshes.", "BoltzTraP2 interpolated the bands from 119 k-points that symmetry leaves distinct, and misses further points near the edges by about 1 meV. The crystal's lattice planes lie up to 12.2 Å apart, so each k-point near a band edge was put on a line of 12 across the zone, at right angles to those planes. As a check, the sums were repeated with lines of half as many, and with a Fourier series that is smoother from one line to the next, each time with other random shifts. That changes the given tables of Seebeck coefficients and conductivities by 2% or less, with a coefficient's size taken as at least 86 μV/K and at most 500.", "The undoped values hang on the gap, and the coefficient above all on the assumption that electrons and holes have the same relaxation time. At 900 K they hold only for a perfect crystal, since a real one's defects can outnumber so few carriers. At 300 and 600 K so few carriers cross the gap that they aren't given.", "A null Seebeck coefficient at one doping is where the Fermi level would lie over 0.5 eV beyond the gap, which wasn't calculated.", "The highest power factor is sought among the dopings of 10¹⁷ to 10²¹ per cm³ that give the coefficient the carriers' own sign, and leave the Fermi level within 0.5 eV of the gap. At 600 and 900 K it is still rising at one of those limits. At 600 and 900 K its coefficient is under 100 μV/K in size, so the carriers' own conduction of heat would leave a poor thermoelectric."]}, "run_times": {"this_property": ["r²SCAN+SOC single point with band energies, 3 runs (8 atoms, 72 k-points): from 6 s (bands at 17 k-points) to 11 s (bands at 44 k-points) on 16 vCPUs (AMD EPYC), summing to 26 s.", "r²SCAN+SOC single point with band energies, 3 runs (8 atoms, 72 k-points): from 28 s (bands at 9 k-points) to 43 s (bands at 8 k-points) on 4 vCPUs (Intel Xeon), summing to 1.8 min.", "Gaussian-process model of a hybrid's correction to the bands, 3 runs: 1 to 2 s each on 4 vCPUs (AMD EPYC), summing to 4 s.", "HSE06+SOC single point with band energies, 2 runs (8 atoms, 32 k-points, light settings): 92 s (bands at 13 k-points) and 2.5 min (bands at 18 k-points) on 16 vCPUs (AMD EPYC).", "r²SCAN+SOC single point with band energies (8 atoms, 72 k-points, bands at 62 k-points): 1.7 min on 16 vCPUs (Intel Xeon).", "BoltzTraP2, band interpolation and Boltzmann transport, 3 runs (8 atoms, 14 bands): from 22 s to 51 s (both of those: 119 irreducible k-points) on 4 vCPUs (AMD EPYC), summing to 1.9 min.", "Together these used 1.9 vCPU-hours."]}}